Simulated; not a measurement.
{"formula": "GdZnGe", "space_group": "P6_3/mmc", "property": "Bader charges", "method": {"name": "r²SCAN, with Bader's analysis of the density", "program": "our DFT code", "known_error": "In our tests on over 100 crystals, our DFT code's and VASP's mean charges of an element differed by 0.01 e in the median, and by about 0.3 e at most, in perchlorates, where our DFT code's match a calculation with all the electrons."}, "notes": ["Sites are numbered by element in the order of the structure's list, and are given only where an element's atoms differ by 0.05 e or more.", "A Bader charge is not an oxidation state: in a salt it's usually smaller, and in an alloy it also counts how the atoms share the space.", "Our own script averages the atoms' charges, and gives any maximum of the density on a bond between two like atoms of a non-metal or metalloid to those atoms.", "Electrons between the atoms, as in an electride, count as an atom's unless the density has a maximum there.", "The remaining notes are on the crystal's structure and ground state.", "r²SCAN can choose the wrong magnetic order in a metal."], "structure": {"cell": {"a": 4.216, "c": 16.045}, "sites": [["Gd", "2a", 0, 0, 0], ["Gd", "2b", 0, 0, 0.25], ["Zn", "4f", "1/3", "2/3", 0.1459], ["Ge", "4f", "1/3", "2/3", 0.6149]], "relaxed_in": "r²SCAN", "starting_structure": "a calculated one from the Materials Project"}, "values": {"mean_charges_e": {"Gd": 1.53, "Zn": -0.31, "Ge": -1.22}, "charges_of_unlike_sites_e": {"Gd1": 1.57, "Gd2": 1.49}, "mean_basin_volumes_Å3": {"Gd": 18.5, "Zn": 17.5, "Ge": 25.8}}, "ground_state": {"method": "r²SCAN", "program": "our DFT code", "energy_above_hull_meV_per_atom": 0, "magnetic_order": "antiferromagnetic"}, "notes_on_the_results": {"notes": ["The remaining notes are on the crystal's structure and ground state.", "An estimate puts this formula's other structure higher. It rests on a stored DFT result in our DFT code's r²SCAN."]}, "run_times": {"this_property": ["Our DFT code, r²SCAN single point with Bader charges (24 atoms, 216 k-points, spin-polarised): 96 s on 16 vCPUs (AMD EPYC)."]}}